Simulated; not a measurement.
{"film": "amorphous In–Zn oxide (In:Zn = 1:1)", "defect": "an oxygen vacancy", "method": "Plane-wave PAW DFT in VASP 6.6.1, with the potentials In_d, Ga_d_GW, Zn, O and H, at 450 eV, in a periodic amorphous cell of about 72 metal atoms, made self-consistent at the one k-point (¼, ¼, ¼). Each run begins with a rough one in PBEsol, which in a charged cell gives a BRMIX warning, as it starts from neutral atoms. Every run is a single point at a structure that r²SCAN relaxed in our DFT code, in a cell that a learned potential had quenched. A defect's structure is a minimum from a search about one site. It needn't be the lowest there, nor its charge the stable one. The cell has one defect for about 100 O, and a uniform background cancels any charge. Its O are matched to the perfect film's by the least movement, which also names any vacant site, and a distance from the defect is from the nearest of that site and its H. r²SCAN and LAK are meta-GGAs, and HSE06 is a screened hybrid. A quadrupole coupling, as NMR sees it, is C_Q = eQV_zz/h, where V_zz is the largest principal value in size of the electric field gradient at the nucleus, with the atoms at rest and no spin. η is that tensor's asymmetry, from 0 to 1, and near 1 the sign of C_Q means little. Q is 2.85783 for ²H, −25.58 for ¹⁷O, 772 for ¹¹⁵In, 107 for ⁷¹Ga and 122 for ⁶⁷Zn, in mb (Pyykkö, Mol. Phys. 116, 1328, 2018), the last good to 8%. The cores are frozen, so their polarisation is left out. The atoms described are any H, any hydroxyl's O, the nearest metal to any H on metal and, where electrons are trapped, the nearby metal or pair of metals whose spheres gain most s electrons in r²SCAN. Beside an H, those must also match the metals that hold the electrons in our DFT code. If that leaves no O or no metal, the most changed one is added, which is that within 4 Å whose 1s level the defect moves most, up or down. In, Ga and Zn count as bonded to O within 2.65, 2.35 and 2.5 Å, and to H within 2.45, 2.2 and 2.25, and H to O within 1.3.", "film's_making": "The film is modelled by 7 cubic, periodic and stoichiometric cells of 162 atoms, with no surface and no hydrogen of their own. A learned potential cooled each from a melt, at 10 K/ps from 1,900 to 700 K, at no pressure. 5 more of this film's cells were dropped for beginning to crystallise. r²SCAN relaxed the cells to zero pressure, though a cube keeps a shear stress of about 1 GPa, and aged them: it put a vacancy (neutral, and +2) or a proton at each O, or a hydride beside each metal atom, relaxed, undid that and relaxed again, and kept any form that was over 0.04 eV lower with no O–O or metal–metal bond. A wider search can still find lower ones. A sputtered or ALD film isn't made so, and its structure may differ.", "known_errors": "Against PySCF's r²SCAN with all electrons in 11 small molecules, the gradients at In, Ga and Zn were on average 10 to 12% too small with the usual potentials, and 2 to 4% with semicore ones, which free the next s and p shells. With either they were about 4% too small at O, and 3% too large at H. In four cells of amorphous InGaZnO₄, semicore potentials raised In's by 10%, Ga's by 9% and Zn's by 4%. No value here is corrected for that. In five defects' cells with the usual potentials, a cutoff of 600 eV or four k-points moved an element's in r²SCAN by under 1% on average. No larger cell was tried, and no second code has repeated a film.", "lab_check": "Against seven measured couplings of Zn, Ga and O in crystalline oxides and hydroxides, r²SCAN's median miss was 20%, which misses our bar of 15%, LAK's 20% and HSE06's 18%. r²SCAN's were 20 to 26% too small at three Ga, 43% at the one Zn, and up to 17% too large at three O. With semicore potentials, which we tried afterwards, its median miss was 18%. We found none at In or H, or in a film.", "series": "Quadrupole couplings: oxygen vacancies in amorphous In–Zn oxide (In:Zn = 1:1)", "cell": {"name": "cell 6, site 82", "atoms_with_no_defect": "In36 Zn36 O90", "side_Å": 12.78, "film's_density_g/cm³": 6.32}, "charge": "0", "metals_about_the_vacant_site_in_the_perfect_film": "In3", "atoms_within_4_Å_of_the_defect_or_described_below,_by_their_numbers_in_this_cell,_xyz_in_Å": "the vacant site: 0.00 0.00 0.00; In 1: -1.03 1.07 -1.28; In 33: 0.00 -0.42 2.27; In 28: 1.32 -0.83 -2.14; O 157: 2.05 -1.90 -0.50; O 100: -0.55 -0.41 -2.92; O 145: 1.04 -2.17 1.89; O 160: 0.67 2.57 -1.65; O 82: -0.40 1.62 2.65; Zn 51: -3.06 -0.13 0.95; O 149: -1.96 -1.20 2.23; Zn 67: 2.80 -1.24 1.20; O 143: -1.67 2.85 0.01; O 92: 2.17 0.27 2.50; O 142: -3.19 0.46 -0.97; Zn 50: 0.60 -3.32 0.45; O 112: 1.97 2.92 0.71; In 2: 2.65 1.95 -1.48; O 89: -2.47 -2.33 -1.42; Zn 71: -2.00 2.49 2.01; In 4: 0.22 3.86 0.13", "about_this_form": ["In r²SCAN this form's highest filled level lies over the conduction edge or within 0.3 eV of it, so in a larger cell the band may take its electrons.", "The perfect film here is a lower form of the cell, to which the search for this defect led."], "nuclei": [{"nucleus": "¹⁷O of atom 157", "is": "the most changed O within 4 Å", "neighbours_(and_how_many_O_each_metal_has)": "Zn at 1.97 Å (4 O), In at 2.09 Å (4 O), In at 2.16 Å (6 O), Zn at 2.23 Å (4 O)", "from_the_defect_Å": 2.84, "in_the_perfect_film": "Zn at 1.92 Å (4 O), In at 2.08 Å (5 O), In at 2.10 Å (6 O), Zn at 2.41 Å (5 O)", "moved_from_there_Å": 0.31, "in_the_perfect_film_in_r²SCAN": {"C_Q_MHz": 4.04, "η": 0.45}, "C_Q_MHz": {"r²SCAN": 3.14, "LAK": 2.94, "HSE06": 3.19}, "η": {"r²SCAN": 0.7, "LAK": 0.7, "HSE06": 0.67}}, {"nucleus": "¹¹⁵In of atom 1", "is": "a metal with a share of the trapped electrons", "neighbours": "O at 2.16, 2.26, 2.27, 2.29 and 2.29 Å; nearest metal Zn at 3.13 Å", "from_the_defect_Å": 1.96, "in_the_perfect_film": "O at 2.10, 2.12, 2.21, 2.21, 2.22 and 2.29 Å; nearest metal In at 3.05 Å", "moved_from_there_Å": 0.16, "s_electrons_gained_in_r²SCAN": 0.09, "in_the_perfect_film_in_r²SCAN": {"C_Q_MHz": -167, "η": 0.35}, "C_Q_MHz": {"r²SCAN": -83, "LAK": -99, "HSE06": -95}, "η": {"r²SCAN": 0.24, "LAK": 0.21, "HSE06": 0.21}}], "other_atoms_within_4_Å": {"columns": "the atom (and its neighbours), its distance from the defect in Å, C_Q in MHz in the perfect film in r²SCAN, the same here in r²SCAN, LAK and HSE06, and η here in r²SCAN", "rows": ["In 33 (5 O, was 6 O) 2.31 -120 233 226 248 0.78", "In 28 (4 O, was 5 O) 2.65 266 -117 -114 -125 0.32", "O 100 (In3Zn) 3.00 2.54 -2.71 -2.49 -2.90 0.48", "O 145 (InZn3) 3.06 -1.99 -2.43 -2.25 -2.55 0.28", "O 160 (In4) 3.13 -2.70 -2.74 -2.61 -3.04 0.85", "O 82 (In2Zn2) 3.13 2.22 2.65 2.45 2.84 0.48", "Zn 51 (4 O) 3.20 23.2 22.1 22.5 22.4 0.68", "O 149 (InZn3) 3.21 1.73 -1.86 -1.80 -1.87 0.77", "Zn 67 (4 O) 3.29 30.4 26.9 27.4 -27.9 0.97", "O 143 (In3Zn, was In4Zn) 3.30 -2.43 -2.30 -2.22 -2.53 0.29", "O 92 (In3Zn2) 3.32 1.11 0.81 -0.73 0.85 0.94", "O 142 (In3Zn) 3.36 -1.59 1.63 1.57 1.65 0.18", "Zn 50 (4 O, was 5 O) 3.40 39.5 42.1 42.9 42.3 0.53", "O 112 (In3Zn) 3.60 2.78 2.78 2.69 2.93 0.47", "In 2 (5 O) 3.60 -317 -285 -285 -304 0.62", "O 89 (In2Zn) 3.68 5.22 5.11 4.79 5.31 0.23", "Zn 71 (4 O) 3.77 21.5 20.6 21.1 20.8 0.61", "In 4 (5 O) 3.86 -273 -286 -283 -303 0.37"]}, "run_times": ["r²SCAN ground state, with core levels and field gradients, in VASP, 2 runs (161 to 162 atoms): 556 to 651 s each on 16 vCPUs (AMD EPYC).", "LAK ground state, with core levels and field gradients, in VASP (161 atoms): 976 s on 16 vCPUs (AMD EPYC).", "HSE06 ground state, with core levels and field gradients, in VASP (161 atoms): 2,655 s on 16 vCPUs (AMD EPYC)."]}